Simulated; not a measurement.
{"title": "the dangling bond of (*Si)(*SiH)₂Si• taking F from SF₆, on Si(110), with one H on each top Si atom", "sort": "a dangling bond's halogenation", "process": "chemical etching, by neutral molecules or atoms in a vacuum, with no ions, light or solvent", "equation": "(*Si)(*SiH)₂Si• + SF₆(g) → (*Si)(*SiH)₂SiF + SF₅(g)", "notation": "A star marks an atom that is bound to the rest of the solid, a dot a dangling bond, and (g) one molecule or atom in the gas.", "surface": "Si(110), with one H on each top Si atom. On the reacting Si atom, H was taken off, which leaves a dangling bond.", "molecules": ["SF₆, sulfur hexafluoride"], "series": [{"series": "A dangling bond takes a halogen from a molecule (the surface: Si(110), with one H on each top Si atom; the site: 1; the atom's end groups: none; the atom's bonds to the solid: 3)", "what_changes": "the etchant", "here": "SF₆"}, {"series": "A dangling bond takes a halogen from a molecule (the etchant: SF₆; the atom's end groups: none; the atom's bonds to the solid: 3)", "what_changes": "the surface and its site", "here": "Si(110), with one H on each top Si atom; site 1; (*Si)(*SiH)₂Si"}], "method": {"slab": "The slab was cut from the bulk crystal, with 5 atomic layers and an H-capped back. The lowest layer and its H are held. For this record DFT relaxed all but the 24 held atoms of the slab's 83 (Si₆₀H₂₃), in a periodic cell of 11.53 by 10.87 Å at 90° (1.25 nm²) that is 27.5 Å high. The cell's sides and the held atoms' places were set beforehand, with our DFT code, another plane-wave PAW code.", "dft": "Plane-wave PAW DFT in VASP 6.6.1, with a cutoff of 500 eV, a 2×2 mesh of k-points shifted from Γ by 0.5 and 0.5 of a step, Gaussian smearing of 0.01 eV and a dipole correction. Each gas is one molecule in a box, at the same cutoff. The PAW datasets are VASP's F_GW_new, H_GW, S_h and Si, whose projectors are applied in real space on slabs. Structures were converged on r²SCAN+rVV10's own forces, to 0.03 eV/Å unless a doubt says otherwise, by our optimiser, in which a learned potential only chooses the next point. Each energy is then a single point from a fresh start, with its total moment held at a whole number. Where a closed shell on a slab had orbitals that polarise easily, or a narrow gap, a start with opposed moments was tried too, and a triplet if that won, if the gap was narrow or, in r²SCAN+rVV10, if one atom had filled and empty levels close together. A molecule with a small gap was tried at other total moments. Other methods began from r²SCAN+rVV10's moments, and on a slab kept an open shell's total. The lowest state is given, and that search can miss a lower one. The values in HSE06-D3(BJ), rev-vdW-DF2 and RPBE are such single points on r²SCAN+rVV10's structures, and not those methods' own minima or saddles. RPBE has no dispersion term, so can put a state that dispersion binds, as it does a large adsorbed molecule, far too high. Short launches in RPBE start each run, seed its spins, and print the charges of r²SCAN+rVV10's orbitals, which they then hold still. Their energies and forces, of which VASP can warn, aren't used. HSE06's exact exchange is on VASP's coarser grid (PRECFOCK = Fast), which by an estimate puts about 1% of such cases off by 0.02 to 0.05 eV, or over 10% of a small value.", "search": "Paths were searched with the potential PET-MAD (PET-MAD-S 1.6, learned from r²SCAN without spin), with D3(BJ) added. From 1 choice of reacting atoms it relaxed 110 poses with the bonds half made, tried to climb from 16 of them to saddles, and drove the bonds from 10 other starts, and found 19 paths, repeats included. 4 of the lowest paths were then tried in DFT. The record gives one that runs downhill from the gas if there is one, and otherwise the lowest, preferring those without side reactions. Each saddle has a negative curvature in DFT, and was followed down on both sides. A lower path, or another reaction altogether, may exist. Any barrier between the gas and the path's start wasn't searched for in DFT. Beside those counts, a second search from 32 new starts, with another learned potential, offered DFT one further path. The path that is given came from it. The lowest product was also sought by a second search, from new starts.", "clusters": "A value “on a cluster” is the slab's in HSE06-D3(BJ), plus the named method's less HSE06-D3(BJ)'s on H9F6SSi4, which is cut from each structure around the reacting atoms, with H on its 7 cut bonds. A gas is its own cluster. Those runs are PySCF's, all-electron and scalar-relativistic (X2C), with density fitting and no counterpoise correction. The functionals are in x2c-TZVPPall with added diffuse functions, and the VV10 and rVV10 terms are evaluated on densities that were converged without them. Whatever the cluster leaves out, such as most of a molecule's binding by dispersion, stays the hybrid's. As a test of the cut, the change from r²SCAN+rVV10 to HSE06-D3(BJ) in the barrier differs by 0.04 eV between cluster and slab, or 12% of that value. In six steps of deposition, ωB97M-V's values on a cluster lay a mean 0.07 eV (6%) from its values on the whole slab in our DFT code, mostly binding more, and 0.19 eV (25%) for one adsorption.", "zero_point_terms": "They are harmonic, from the vibrations of 13 atoms at and around the reacting bonds, with all the others held. DFT's are from central differences of 0.03 Å, which soften the turning of an X–H, so that a free H₂'s or HF's reads up to about 200i cm⁻¹. "}, "known_errors": ["For five abstractions of H from silanes and germane by H or Br atoms in the gas, whose measured activation energies are 0.03 to 0.22 eV, r²SCAN+rVV10 and HSE06-D3(BJ) gave no barrier, and CCSD(T) on r²SCAN+rVV10's paths was 67% too low, so all missed our mark. These checks, and any counts of repeated searches, are from calculations in our DFT code, another code. The quickest 26 of 28 steps that were searched afresh in both codes had the same sort of outcome, though in one a search found only a part of the path. Their r²SCAN+rVV10 barriers and other energies differed by a mean 0.018 eV (under 2%), and by at most 0.05 eV but for two reaction energies (0.13 and 0.28 eV), whose searches probably found different products. The other 2 weren't compared.", "In a random 44 steps with a whole barrier, a harder search from another seed moved that by a mean 0.04 eV (3%), and lowered no highest saddle by over 0.05 eV, but in two it found only a barrier 0.3 or 0.5 eV (5 or 48%) higher. Of eight with a partial or stray path, it lowered one by 1.05 eV (75% of those barriers' mean). Of 11 with no barrier, it gave a saddle in one. ", "Energies are electronic ones, extrapolated to no smearing, with no zero-point, thermal or entropy terms and no spin–orbit coupling. They hold for this slab and coverage, and the slab's size wasn't varied for this case."], "doubts": ["Semilocal DFT spreads an unpaired electron too widely, which usually lowers a radical's barriers, and can remove them."], "reacting_bonds": {"mechanism_searched": "The reacting Si atom takes F from the molecule, whose rest leaves as a radical.", "site_and_mechanism": "directly", "bonds_to_form": ["Si49–F85"], "bonds_to_break": ["F85–S84"]}, "outcome": "One saddle was found on the path.", "values": [{"quantity": "barrier", "definition": "The energy of the saddle less that of the path's start.", "eV": {"r²SCAN+rVV10": 0.31, "HSE06-D3(BJ)": 0.53, "rev-vdW-DF2": 0.01, "RPBE": 0.22, "ωB97M-V on a cluster": 0.66}, "agreement": "The slab's 3 methods with dispersion span 0.52 eV, or 168% of r²SCAN+rVV10's value.", "zero_point_term_to_add_eV": {"r²SCAN+rVV10": -0.08}}, {"quantity": "saddle's energy from the gas", "definition": "The energy of the saddle less that of the reactants apart. It's negative where the saddle lies below the gas's level.", "eV": {"r²SCAN+rVV10": 0.13, "HSE06-D3(BJ)": 0.35, "rev-vdW-DF2": -0.17, "RPBE": 0.23, "ωB97M-V on a cluster": 0.5}, "agreement": "The slab's 3 methods with dispersion disagree on the sign, and span 0.52 eV, or 400% of r²SCAN+rVV10's value. RPBE, without dispersion, has the same sign as r²SCAN+rVV10.", "zero_point_term_to_add_eV": {"r²SCAN+rVV10": -0.09}}, {"quantity": "reverse barrier", "definition": "The energy of the saddle less that of the path's end.", "eV": {"r²SCAN+rVV10": 1.93, "HSE06-D3(BJ)": 1.96, "rev-vdW-DF2": 1.76, "RPBE": 1.93, "ωB97M-V on a cluster": 2.17}, "agreement": "The slab's 3 methods with dispersion span 0.20 eV, or 10% of r²SCAN+rVV10's value.", "zero_point_term_to_add_eV": {"r²SCAN+rVV10": 0.0}}, {"quantity": "largest rise", "definition": "Each method's own largest rise from one state to a later one, between the reactants and the products, among the states that it calculated. In r²SCAN+rVV10 it's from the path's start to the saddle.", "eV": {"r²SCAN+rVV10": 0.31, "HSE06-D3(BJ)": 0.53, "rev-vdW-DF2": 0.28, "RPBE": 0.23, "ωB97M-V on a cluster": 0.66}, "agreement": "The slab's 3 methods with dispersion span 0.25 eV, or 81% of r²SCAN+rVV10's value.", "zero_point_term_to_add_eV": {"r²SCAN+rVV10": -0.08}}, {"quantity": "adsorption energy", "definition": "The energy of the path's start less that of the reactants apart. It's negative where the gas binds, before it reacts. Only places near the reacting sites were searched.", "eV": {"r²SCAN+rVV10": -0.18, "HSE06-D3(BJ)": -0.18, "rev-vdW-DF2": -0.18, "RPBE": 0.02, "ωB97M-V on a cluster": -0.16}, "agreement": "The slab's 3 methods with dispersion agree on the sign, and span 0.00 eV, or 0% of r²SCAN+rVV10's value.", "zero_point_term_to_add_eV": {"r²SCAN+rVV10": 0.0}}, {"quantity": "reaction energy", "definition": "The energy of the products apart less that of the reactants apart. It's negative where the step releases energy. The surface after was relaxed from this path's end, and may not be in its lowest form.", "eV": {"r²SCAN+rVV10": -1.52, "HSE06-D3(BJ)": -1.35, "rev-vdW-DF2": -1.65, "RPBE": -1.74, "ωB97M-V on a cluster": -1.4}, "agreement": "The slab's 3 methods with dispersion agree on the sign, and span 0.30 eV, or 20% of r²SCAN+rVV10's value. RPBE, without dispersion, has the same sign as r²SCAN+rVV10.", "zero_point_term_to_add_eV": {"r²SCAN+rVV10": -0.08}}, {"quantity": "reaction energy before anything leaves", "definition": "The energy of the path's end less that of the reactants apart.", "eV": {"r²SCAN+rVV10": -1.8, "HSE06-D3(BJ)": -1.6, "rev-vdW-DF2": -1.94, "RPBE": -1.69, "ωB97M-V on a cluster": -1.67}, "agreement": "The slab's 3 methods with dispersion agree on the sign, and span 0.34 eV, or 19% of r²SCAN+rVV10's value. RPBE, without dispersion, has the same sign as r²SCAN+rVV10.", "zero_point_term_to_add_eV": {"r²SCAN+rVV10": -0.08}}, {"quantity": "desorption energy of what leaves", "definition": "The energy of the products apart less that of the path's end. It includes the surface's relaxation afterwards, and no barrier to it was searched for.", "eV": {"r²SCAN+rVV10": 0.28, "HSE06-D3(BJ)": 0.25, "rev-vdW-DF2": 0.28, "RPBE": -0.04, "ωB97M-V on a cluster": 0.26}, "agreement": "The slab's 3 methods with dispersion agree on the sign, and span 0.03 eV, or 11% of r²SCAN+rVV10's value. RPBE, without dispersion, has the opposite sign to r²SCAN+rVV10.", "zero_point_term_to_add_eV": {"r²SCAN+rVV10": 0.0}}], "rate_constants": {"about": "log₁₀ of rates in s⁻¹ over one saddle at one site, by harmonic transition-state theory. Each takes its method's energies, and r²SCAN+rVV10's quantum vibrations of the atoms that the zero-point terms cover, with those under 50 cm⁻¹ raised to that. The spread is that of the methods with dispersion. It isn't the whole error, since tunnelling, other paths, anharmonic motion and the other atoms' entropy are left out. None is given where a barrier is too low for the theory, or from a molecule that the method binds by under 3kT. They haven't been checked against measurements, and aren't rates of growth or etching.", "tables": [{"of": "From the gas over the saddle. It's for a free site and an ideal gas at 1 Torr, and holds while adsorbed molecules mostly desorb again. None is given where they would mostly fill the site.", "rates": [{"celsius": 25, "log10_per_second": {"r²SCAN+rVV10": 1.2, "HSE06-D3(BJ)": -2.5, "rev-vdW-DF2": null, "RPBE": -0.5, "ωB97M-V on a cluster": -5.0}}, {"celsius": 250, "log10_per_second": {"r²SCAN+rVV10": 2.3, "HSE06-D3(BJ)": 0.2, "rev-vdW-DF2": null, "RPBE": 1.3, "ωB97M-V on a cluster": -1.2}}, {"celsius": 600, "log10_per_second": {"r²SCAN+rVV10": 3.1, "HSE06-D3(BJ)": 1.8, "rev-vdW-DF2": null, "RPBE": 2.5, "ωB97M-V on a cluster": 1.0}}]}, {"of": "From the path's start over the saddle. The molecule can desorb instead, so this doesn't rank gases by how readily they react.", "rates": [{"celsius": 25, "log10_per_second": {"r²SCAN+rVV10": 9.1, "HSE06-D3(BJ)": 5.3, "rev-vdW-DF2": null, "RPBE": null, "ωB97M-V on a cluster": 3.1}}, {"celsius": 250, "log10_per_second": {"r²SCAN+rVV10": 11.0, "HSE06-D3(BJ)": 8.8, "rev-vdW-DF2": null, "RPBE": null, "ωB97M-V on a cluster": 7.6}}]}, {"of": "Backwards from the path's end over the saddle. The molecule can desorb instead, so this doesn't rank gases by how readily they react.", "rates": [{"celsius": 25, "log10_per_second": {"r²SCAN+rVV10": -20.5, "HSE06-D3(BJ)": -20.9, "rev-vdW-DF2": -17.6, "RPBE": null, "ωB97M-V on a cluster": -24.4}, "spread_in_decades": 6.8}, {"celsius": 250, "log10_per_second": {"r²SCAN+rVV10": -6.5, "HSE06-D3(BJ)": -6.7, "rev-vdW-DF2": -4.8, "RPBE": null, "ωB97M-V on a cluster": -8.7}, "spread_in_decades": 3.9}, {"celsius": 600, "log10_per_second": {"r²SCAN+rVV10": 1.0, "HSE06-D3(BJ)": 0.8, "rev-vdW-DF2": 1.9, "RPBE": null, "ωB97M-V on a cluster": -0.4}, "spread_in_decades": 2.3}]}]}, "notes": ["A separate search over sites and conformers found no product of this equation alone that lies more than 0.05 eV below this path's."], "states": {"about": "All of these are r²SCAN+rVV10's, unless a key names another method. An atom's number is its place in the cell, and a bonded neighbour is any atom within about 1.3 times the sum of the covalent radii, which at a saddle can be a mere contact. Energies count from the surface before the step, with any arriving gas far away. An imaginary wavenumber is from DFT's curvature along a direction that the optimiser's model gave, so its size is roughly a lower limit. Stiff vibrations are the harmonic ones above 1300 cm⁻¹, of the atoms around the reacting bonds alone. An atom's moment is that within its Voronoi cell. A slab's gap and edges are those of the whole thin slab at its k-points, surface states and underside included, so they aren't the material's own. Those points omit Γ, so they can overstate even the slab's gap, and serve only to compare states. Where a molecule has no bound empty level, its LUMO is a state of its box. The dipole is the whole cell's, and is positive where its positive end is on top. Bader's charges are left out where their basins were doubtful, and on a slab with covalent bonds between like atoms, where their signs can mislead. Hirshfeld's are on another scale, and are usually several times smaller. ", "in_order": [{"state": "the surface before the step", "is": "a minimum", "stiff_vibrations_per_cm": [2150, 2152], "bonded_neighbours_Å": {"Si49": "Si58 2.33, Si56 2.33, Si46 2.33"}, "hirshfeld_charges_e": {"Si49": 0.02}, "moments_muB": {"cell": 1.0, "Si49": 0.66}, "gap_eV": {"r²SCAN+rVV10": 1.21, "HSE06-D3(BJ)": 1.57}, "band_edges_from_the_vacuum_eV": {"r²SCAN+rVV10": {"highest_filled": -5.07, "lowest_empty": -3.87}, "HSE06-D3(BJ)": {"highest_filled": -5.28, "lowest_empty": -3.71}}, "dipole_e_Å": -0.01}, {"state": "the arriving gas", "is": "a molecule of SF₆", "lengths_Å": {"F85–S84": 1.57}, "bonded_neighbours_Å": {"S84": "F87 1.57, F88 1.57, F89 1.57, F90 1.57, F86 1.57, F85 1.57", "F85": "S84 1.57"}, "hirshfeld_charges_e": {"S84": 0.63, "F85": -0.1}, "homo_lumo_gap_eV": {"r²SCAN+rVV10": 8.13, "HSE06-D3(BJ)": 9.95}}, {"state": "the path's start", "is": "a minimum", "energy_eV": -0.18, "lengths_Å": {"Si49–F85": 3.61, "F85–S84": 1.58}, "stiff_vibrations_per_cm": [2148, 2150], "bonded_neighbours_Å": {"Si49": "Si56 2.33, Si58 2.33, Si46 2.33", "S84": "F86 1.57, F90 1.57, F88 1.57, F87 1.57, F85 1.58, F89 1.58", "F85": "S84 1.58"}, "hirshfeld_charges_e": {"Si49": 0.02, "S84": 0.63, "F85": -0.09}, "moments_muB": {"cell": 1.0, "Si49": 0.63}, "gap_eV": {"r²SCAN+rVV10": 1.19, "HSE06-D3(BJ)": 1.56}, "dipole_e_Å": 0.0}, {"state": "the saddle", "is": "a saddle", "energy_eV": 0.13, "lengths_Å": {"Si49–F85": 2.35, "F85–S84": 1.76}, "angles_deg": {"S84–F85–Si49": 168}, "imaginary_wavenumber_per_cm": 456, "stiff_vibrations_per_cm": [2155, 2157], "bonded_neighbours_Å": {"Si49": "Si56 2.32, Si58 2.32, Si46 2.32", "S84": "F90 1.57, F86 1.60, F88 1.60, F87 1.60, F89 1.61, F85 1.76", "F85": "S84 1.76"}, "hirshfeld_charges_e": {"Si49": 0.08, "S84": 0.61, "F85": -0.14}, "moments_muB": {"cell": 1.0, "Si49": 0.39, "S84": 0.15}, "gap_eV": {"r²SCAN+rVV10": 0.9, "HSE06-D3(BJ)": 1.21}, "dipole_e_Å": -0.23}, {"state": "the path's end", "is": "a minimum", "energy_eV": -1.8, "lengths_Å": {"Si49–F85": 1.63, "F85–S84": 2.82}, "stiff_vibrations_per_cm": [2149, 2151], "bonded_neighbours_Å": {"Si49": "F85 1.63, Si58 2.34, Si56 2.34, Si46 2.35", "S84": "F90 1.55, F86 1.62, F87 1.62, F88 1.62, F89 1.63", "F85": "Si49 1.63"}, "hirshfeld_charges_e": {"Si49": 0.17, "S84": 0.59, "F85": -0.19}, "moments_muB": {"cell": 1.0, "S84": 0.46, "F87": 0.13, "F86": 0.13, "F88": 0.13}, "gap_eV": {"r²SCAN+rVV10": 0.51, "HSE06-D3(BJ)": 0.98}, "dipole_e_Å": -0.19}, {"state": "the surface after the step", "is": "a minimum", "lengths_Å": {"Si49–F85": 1.62}, "stiff_vibrations_per_cm": [2147, 2150], "bonded_neighbours_Å": {"Si49": "F85 1.62, Si56 2.34, Si58 2.34, Si46 2.35", "F85": "Si49 1.62"}, "hirshfeld_charges_e": {"Si49": 0.18, "F85": -0.19}, "gap_eV": {"r²SCAN+rVV10": 2.08, "HSE06-D3(BJ)": 2.51}, "band_edges_from_the_vacuum_eV": {"r²SCAN+rVV10": {"highest_filled": -5.45, "lowest_empty": -3.37}, "HSE06-D3(BJ)": {"highest_filled": -5.69, "lowest_empty": -3.18}}, "dipole_e_Å": -0.1}, {"state": "the leaving gas", "is": "a molecule of SF₅", "bonded_neighbours_Å": {"S84": "F90 1.55, F88 1.62, F86 1.62, F87 1.62, F89 1.62"}, "hirshfeld_charges_e": {"S84": 0.58}, "moments_muB": {"molecule": 1.0, "S84": 0.48, "F86": 0.13, "F87": 0.13, "F88": 0.13}, "homo_lumo_gap_eV": {"r²SCAN+rVV10": 2.63, "HSE06-D3(BJ)": 3.67}}]}, "structures": {"about": "Positions in Å of the reacting groups and the atoms that hold them, with the vacuum along +z. The minima and saddles are r²SCAN+rVV10's. The slab is periodic in its plane, so two bonded atoms may be printed a cell apart.", "the path's start": "Si46 5.77 2.71 12.96; Si49 5.77 4.12 14.82; Si56 3.84 5.43 14.88; Si58 7.69 5.43 14.88; S84 5.77 1.42 19.24; F85 5.77 2.19 17.87; F86 5.76 2.78 20.01; F87 7.35 1.42 19.24; F88 4.20 1.40 19.24; F89 5.78 0.04 18.46; F90 5.78 0.64 20.61", "the saddle": "Si46 5.77 2.69 12.95; Si49 5.76 4.16 14.75; Si56 3.83 5.43 14.88; Si58 7.70 5.43 14.88; S84 5.76 2.48 18.48; F85 5.77 3.00 16.80; F86 5.77 4.02 18.92; F87 7.36 2.48 18.47; F88 4.16 2.50 18.46; F89 5.75 0.95 18.01; F90 5.75 2.04 19.98", "the path's end": "Si46 5.77 2.71 12.94; Si49 5.77 4.10 14.83; Si56 3.83 5.43 14.88; Si58 7.70 5.43 14.88; S84 5.77 1.95 18.71; F85 5.77 3.12 16.13; F86 5.76 3.48 19.23; F87 7.39 1.99 18.62; F88 4.15 1.93 18.71; F89 5.78 0.44 18.10; F90 5.82 1.41 20.16"}, "run_times": ["search for the step's paths with the learned potential PET-MAD and D3(BJ) (90 atoms): 2,043 s on 16 vCPUs (AMD EPYC).", "starts for a second search with the learned potential PET-MAD and D3(BJ) (90 atoms): 285 s on 8 vCPUs (AMD EPYC).", "searches for saddles and their ends with a learned potential, and not DFT (90 atoms): 52 s on one shared H100.", "single points on a second search's paths with the learned potential PET-MAD and D3(BJ) (90 atoms): 62 s on 4 vCPUs (AMD EPYC).", "search for the lowest product with the learned potential PET-MAD and D3(BJ) (90 atoms): 170 s on 16 vCPUs (AMD EPYC).", "first guesses at the step's saddles with the learned potential PET-MAD and D3(BJ) (90 atoms): 351 s on 16 vCPUs (AMD EPYC).", "relaxations with a learned potential, and not DFT (84 atoms): 11 s on one shared H100.", "checks of the proposed structures with the learned potential PET-MAD and D3(BJ) (90 atoms): 29 s on 8 vCPUs (AMD EPYC).", "single points of a molecule or a capped cluster in HSE06-D3(BJ), ωB97M-V, r²SCAN+rVV10, in a triple-zeta basis, in PySCF, 4 runs (6 to 14 atoms): 52 to 141 s each on 8 vCPUs (Intel Xeon).", "single points of a molecule or a capped cluster in HSE06-D3(BJ), ωB97M-V, r²SCAN+rVV10, in a triple-zeta basis, in PySCF, 3 runs (20 atoms): 349 to 413 s each on 16 vCPUs (AMD EPYC, Intel Xeon)."]}